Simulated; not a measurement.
{"formula": "MgAgIn", "space_group": "P-6m2", "property": "Bader charges", "method": {"name": "r²SCAN, with Bader's analysis of the density", "program": "our DFT code", "known_error": "In our tests on over 100 crystals, our DFT code's and VASP's mean charges of an element differed by 0.01 e in the median, and by about 0.3 e at most, in perchlorates, where our DFT code's match a calculation with all the electrons."}, "notes": ["A Bader charge is not an oxidation state: in a salt it's usually smaller, and in an alloy it also counts how the atoms share the space.", "Our own script averages the atoms' charges, and gives any maximum of the density on a bond between two like atoms of a non-metal or metalloid to those atoms.", "Electrons between the atoms, as in an electride, count as an atom's unless the density has a maximum there."], "structure": {"cell": {"a": 4.754, "c": 3.188}, "sites": [["Mg", "1a", 0, 0, 0], ["Ag", "1d", "1/3", "2/3", 0.5], ["In", "1f", "2/3", "1/3", 0.5]], "relaxed_in": "r²SCAN", "starting_structure": "a guess, made by putting other elements into a known structure and scaling its cell"}, "values": {"mean_charges_e": {"Mg": 1.55, "Ag": -0.89, "In": -0.67}, "mean_basin_volumes_Å3": {"Mg": 7.2, "Ag": 26.4, "In": 28.8}}, "ground_state": {"method": "r²SCAN", "program": "our DFT code", "energy_above_hull_meV_per_atom": 54, "magnetic_order": "none"}, "notes_on_the_results": {"notes": ["The remaining notes are on the crystal's structure and ground state.", "The crystal lies 54 meV per atom above another structure of this formula, one from Alexandria in space group P-62m."]}, "run_times": {"this_property": ["Our DFT code, r²SCAN single point with Bader charges (3 atoms, 4,116 k-points): 16 s on 4 vCPUs (Intel Xeon)."]}}